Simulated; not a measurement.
{"formula": "Zr3Fe2Zn3", "space_group": "P-62m", "property": "magnetic ground state among collinear orders", "method": {"name": "r²SCAN", "program": "dft", "known_error": "On metals of V to Ni other than oxides and halides in our tests, it told rightly whether a magnet has a net moment or is an antiferromagnet in 82 of 96, made strong magnets' net moments 14% too large on average, and gave moments to 13 of 22 that have no magnetic order. Its competing phases and elements may have used any of our builds. Put on one zero, their energies agreed within 0.13 meV per atom in nine of ten, but about one magnetic run in fifty ended in another state."}, "notes": ["The moments are spins alone, and a site's is that within a sphere whose radius is about 0.4 of its atom's shortest bond.", "The polarisation is averaged over about 0.1 eV.", "Moments that are too large can reverse the polarisation's sign, as they do in iron.", "r²SCAN puts the magnetic metals Cr, Fe and Co too low in energy beside many of their compounds, so one that has been made can seem unstable, most of all where that element is among its competing phases.", "In our tests r²SCAN made most magnetic metals' net moments too large, a few by over half. A weak moment can be several times too large, and even a large one may not be real."], "caution": "Some of these results are doubtful; see the notes after them.", "values": {"magnetic_order": "ferromagnetic", "kind_of_order_is_decided_in_this_method": true, "net_moment_μB_per_formula_unit": 3.17, "magnetisation_T": 0.27, "site_moments_μB": {"Zr": -0.24, "Fe": 2.23}, "spin_polarisation_at_fermi_level_percent": 19, "list_of_orders": [{"order": "parallel spins", "energy_meV_per_magnetic_atom": 0}, {"order": "spins opposed in none of the Fe–Fe pairs at 3.57 Å and 1/3 at 3.84 Å", "energy_meV_per_magnetic_atom": 44}, {"order": "spins opposed in half of the Fe–Fe pairs at 3.57 Å and none at 3.84 Å", "energy_meV_per_magnetic_atom": 64}, {"order": "spins opposed in none of the Fe–Fe pairs at 3.57 Å and 2/3 at 3.84 Å", "energy_meV_per_magnetic_atom": 108}, {"order": "spins opposed in all of the Fe–Fe pairs at 3.57 Å and none at 3.84 Å", "energy_meV_per_magnetic_atom": 112}]}, "structure": {"cell": {"a": 6.651, "c": 3.57}, "sites": [["Zr", "3f", 0.4058, 0, 0], ["Fe", "2d", "1/3", "2/3", 0.5], ["Zn", "3g", 0.7659, 0, 0.5]], "relaxed_in": "r²SCAN", "starting_structure": "a guess, made by putting other elements into a known structure and scaling its cell"}, "ground_state": {"method": "r²SCAN", "program": "dft", "energy_above_hull_meV_per_atom": 157}, "notes_on_the_results": {"notes": ["By their coarse meshes of k-points, the list's energies can be several meV off.", "This is the lowest state found from 20 collinear starts. The list's distances and energies, per Fe, are from rougher runs with fewer k-points, on the structure relaxed from parallel spins. With the two compared states relaxed and with the full k-points, the best other state lies 22 meV per Fe higher. The list leaves out further states, from +141 up.", "The best other state, which lay at +44 meV per Fe in the rougher runs, has relaxed into a structure that differs from the ground state's by a strain of up to 2.1% and shifts of up to 0.06 Å. A start with parallel spins that is relaxed from there reaches no clearly lower form."]}}